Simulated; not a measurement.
{"property": "core-level binding energies and their shifts (XPS)", "surface": "α-cristobalite SiO₂(101) with 4.9 single silanols per nm²", "species": "What this step leaves on the surface.", "step": "Next cycle's ligand exchange, on α-cristobalite SiO₂(101) with 4.9 single silanols per nm²: first InMe₃ binds at O–H and loses Me as CH₄; then H₂O replaces the grafted group's Me with OH, releasing CH₄ (twice); and in this step Hf(NMe₂)₄ binds at the grafted group's O–H and loses NMe₂ as HNMe₂", "equation": "In–O–H* + Hf(NMe₂)₄ → In–O–Hf(NMe₂)₃* + HNMe₂", "notation": "A star marks what is bound to the surface. The atoms before a grafted atom count the surface's hydrogens that its ligands have taken, and it may be bonded to more. Me is methyl and NMe₂ is dimethylamido.", "molecules": ["InMe₃, trimethylindium (TMIn)", "H₂O, water", "Hf(NMe₂)₄, tetrakis(dimethylamido)hafnium (TDMAH)", "HNMe₂, dimethylamine"], "structure_from": "r²SCAN+rVV10 in our DFT code relaxed it, after a search with a learned potential. Nothing here shows that the step occurs, and the product may have lower forms.", "series": ["Core levels after a step on α-cristobalite SiO₂(101) with 4.9 single silanols per nm²: first InMe₃ binds at O–H and loses Me as CH₄; then H₂O replaces the grafted group's Me with OH, releasing CH₄ (twice); and in this step M(NMe₂)₄ binds at the grafted group's O–H and loses NMe₂ as HNMe₂, changing the central atom M", "Core levels after a step on α-cristobalite SiO₂(101) with 4.9 single silanols per nm²: first InMe₃ binds at O–H and loses Me as CH₄; then H₂O replaces the grafted group's Me with OH, releasing CH₄ (twice); and in this step HfL₄ binds at the grafted group's O–H and loses L as HL, changing the ligand L", "Core levels after a step on α-cristobalite SiO₂(101) with 4.9 single silanols per nm², at a grafted M–OH: Hf(NMe₂)₄ binds at O–H and loses NMe₂ as HNMe₂, changing the hydroxide or amide that is grafted beneath"], "slab": "The slab was cut from the bulk crystal, with two sheets of tetrahedra. Its lowest layers are held at the bulk's places, and their cut bonds are capped with H. Its top was annealed with the learned potential PET-MAD-S 1.6, and r²SCAN+rVV10 then chose among several forms. Here its cell has 66 O, 32 Si, 34 H, In, Hf, 6 C and 3 N in all, on 1.63 nm², which makes 0.61 of the added species per nm².", "definition": "A binding energy is the energy that takes one electron out of that atom's core shell, with the other electrons relaxed and the nuclei held, as in the main line of an X-ray photoelectron spectrum (XPS). It counts from the clean face's vacuum level, with the substrate's own lines held where they are on the clean face, as spectra are aligned in practice. A measured spectrum counts from the sample's Fermi level, and so lies several eV lower, so it's the distances between the lines here, the substrate's included, that compare with one. A shift is this line less the other, so that a positive one is a higher binding energy. Its initial-state part is the change in the depth of the shell's Kohn–Sham level without a hole, and its final-state part is the rest, which is negative where the hole is better screened. Satellites, multiplets and vibrations are left out.", "method": "Plane-wave PAW DFT in VASP 6.6.1, in r²SCAN, HSE06 and PBEsol, all on that one structure, with a cutoff of 450 eV, real-space projectors, Gaussian smearing of 0.05 eV, the Γ point, and the Coulomb kernel cut off across the vacuum. The PAW files are O, Si_GW, H, In_d, Hf_sv_GW, C and N_GW. Each energy is the difference of two self-consistent total energies, with and without the hole (ΔSCF). The hole is spherical and has no spin, and the rest of the core is frozen. The runs have no spin. The electron leaves the slab. Our own classical correction turns the thin slab, with a hole in every cell, into a thick solid with one hole. It treats the hole as a charge in a layered dielectric (after Komsa and Pasquarello, Phys. Rev. Lett. 110, 095505, 2013), whose permittivity is the slab's own answer to a field in r²SCAN. With a hole the bands' fillings are held, with few or no empty bands, so VASP's warnings of too few bands and of their order are expected. The energy is minimised until a step gains under 3 meV, or for at most 16 steps (twice, if those still gain over 30), in PBEsol from the ground state's orbitals, and then in each other functional from the last one's. That aims at the state which grows out of the ground state, though where the hole pulls an empty level down, electrons can drift into it. Charges are Bader's, from critic2, and count the hole's own. They're only a rough guide to a shift, since a hole makes its atom's basin swell, and the border between two atoms of one element moves easily. So a species' gain of Bader electrons overstates what the hole draws from the slab, most of all where its atom is bonded to the surface. A bond here is a distance within about 0.4 Å of the sum of two covalent radii.", "scale": "The calculation gives only differences, so each functional is made to match one measured line of each element, which no shift depends on: Hf 4f7/2 at 14.2 eV from the Fermi level in hafnium (as given by the X-Ray Data Booklet), with HSE06 made to match r²SCAN on HfCl4 gas instead; In 3d5/2 at 443.9 eV from the Fermi level in indium (as given by the X-Ray Data Booklet), with HSE06 made to match r²SCAN on InMe3 gas instead; O 1s at 539.9 eV in H2O gas (as given by Ozaki et al., 2016); N 1s at 405.52 eV in NH3 gas (as given by Jana and Herbert, 2023); C 1s at 290.84 eV in CH4 gas (as given by Wang and Chong, 2025); Si 2p3/2 at 107.1 eV in SiH4 gas (our estimate from the 107.3 eV that Ozaki et al., 2016 give for Si 2p, which we take for the doublet's centre). ", "known_errors": "Our lab check was on OH, water and small molecules on oxides, half of them on TiO₂. r²SCAN missed 14 measured shifts between two lines of one element in one sample by 0.30 eV on average, or 11% of their mean size (HSE06 by 0.31 eV and PBEsol by 0.29 eV), and by 1.1 at most, and had the right sign in 14 of the 14 of 0.2 eV or more. It missed 4 distances between lines of unlike elements by 0.34 eV on average, or 0.16% (HSE06 by 0.26 eV and PBEsol by 0.53 eV), and by 0.5 at most. That met our own marks. It had no case like this one, with such a species on this sort of substrate, so these values' errors may be larger. A transition metal's own line in a compound is less sure: r²SCAN missed 6 measured shifts of Ti, Cr, Fe and Co between gases by 0.45 eV on average, or 18% (HSE06 by 0.30 eV). The scale of Hf and In is set in a metallic crystal, and carries over to other materials less well. On such scales r²SCAN's binding energies of gases were off from measurements by -0.1 to +0.1 eV for Sn, -1.2 to -0.3 eV for Ti, -1.1 to -0.3 eV for Cr, +0.3 to +0.4 eV for Fe and +0.2 to +0.9 eV for Co (at most 0.3%), and no other element was tested. A distance between such a line and another element's has that error too, and shifts between like compounds should be surer. On the molecules by which we chose the PAW files, r²SCAN's shifts differed on average from those of all-electron PySCF, whose whole core relaxes, by 0.04 eV for Hf (2%; 3 molecules; 0.25 eV in the final-state part alone), 0.04 eV for In (2%; 3 molecules; 0.08 eV in the final-state part alone), 0.03 eV for O (2%; 8 molecules; 0.05 eV in the final-state part alone), 0.04 eV for N (1%; 8 molecules; 0.02 eV in the final-state part alone), 0.05 eV for C (1%; 10 molecules; 0.03 eV in the final-state part alone) and 0.18 eV for Si (7%; 6 molecules; 0.11 eV in the final-state part alone). In tests on a few insulators and semiconductors, a line moved by 0.03 eV on average and 0.16 at most with the holes twice as far apart, at the same coverage (21 holes, in PBEsol); by 0.03 eV on average and 0.10 at most with a thicker slab (9 holes, in PBEsol); by 0.01 eV on average and 0.08 at most with a finer k-mesh (15 holes, in PBEsol); by 0.03 eV on average and 0.13 at most with a cutoff of 600 eV and exact projectors (9 holes, in r²SCAN). Between our thin slabs of one compound, the distance of the substrate's own lines from each other varies by up to about 0.4 eV (0.7 in SrTiO₃). No shift of a surface species from a free molecule was checked against measurements, and such a one also has the error of the face's vacuum level. The lines are for this coverage, and include the field of the species in the other cells. In three PBEsol tests outside metals, a quarter of the coverage moved a line by 0.14 to 0.37 eV, or 14 to 27% of the species' change to the vacuum level. A line also depends on its structure: bonds 0.02 Å shorter moved one molecule's Hf 4f by 0.22 eV.", "substrate": {"about": "Its own lines are of a hole on one atom near the clean slab's middle, which is only 4 Å under its outermost atoms, moved by their initial-state shifts to the mean of that element's atoms there.", "binding_energy_eV": {"Si 2p3/2": {"r²SCAN": 108.64, "HSE06": 108.69, "PBEsol": 108.4}, "O 1s": {"r²SCAN": 537.97, "HSE06": 537.95, "PBEsol": 537.94}}, "electronic_permittivity_in_the_slab's_middle_in_r²SCAN": 2.2, "change_of_the_vacuum_level_from_the_clean_face's_in_r²SCAN_eV": -0.57}, "lines": [{"line": "Hf 4f7/2", "atom": "Hf1", "which_is": "Hf in C6H20HfInN3O2, bonded to 3 N and O, and to 2 O of the surface", "atoms_like_it_with_itself": 1, "bond_lengths_ang": {"N": [2.03, 2.05, 2.23], "O": [2.1], "surface O": [2.33, 2.39]}, "height_over_the_clean_face's_outermost_heavy_atom_ang": 1.5, "binding_energy_eV": {"r²SCAN": 21.44, "HSE06": 21.46, "PBEsol": 21.1}, "shifts": [{"from": "free Hf(NMe2)4's Hf bonded to 4 N", "eV": {"r²SCAN": 1.25, "HSE06": 1.27, "PBEsol": 1.18}, "initial-state_part_in_r²SCAN_eV": 1.72, "final-state_part_in_r²SCAN_eV": -0.47}], "in_r²SCAN": {"bader_charge_without_and_with_the_hole_e": [2.49, 2.52], "species'_gain_of_bader_electrons_with_the_hole": 0.16, "correction_for_the_hole's_images_already_included_eV": 2.25}}, {"line": "In 3d5/2", "atom": "In2", "which_is": "In in C6H20HfInN3O2, bonded to 2 O and N, and to 2 O of the surface", "atoms_like_it_with_itself": 1, "bond_lengths_ang": {"O": [2.05, 2.22], "N": [2.23], "surface O": [2.03, 2.19]}, "height_over_the_clean_face's_outermost_heavy_atom_ang": 1.0, "binding_energy_eV": {"r²SCAN": 450.34, "HSE06": 450.45, "PBEsol": 450.21}, "shifts": [{"from": "free InMe3's In bonded to 3 C", "eV": {"r²SCAN": -0.15, "HSE06": -0.04, "PBEsol": -0.3}, "initial-state_part_in_r²SCAN_eV": 0.56, "final-state_part_in_r²SCAN_eV": -0.71}], "in_r²SCAN": {"bader_charge_without_and_with_the_hole_e": [1.9, 2.31], "species'_gain_of_bader_electrons_with_the_hole": 0.23, "correction_for_the_hole's_images_already_included_eV": 2.19}}, {"line": "O 1s", "atom": "O3", "which_is": "O in C6H20HfInN3O2, bonded to H, Hf and In", "atoms_like_it_with_itself": 1, "bond_lengths_ang": {"H": [0.96], "Hf": [2.1], "In": [2.22]}, "hydrogen_bonds": ["donated to O, 1.97 Å from the H"], "height_over_the_clean_face's_outermost_heavy_atom_ang": 0.8, "binding_energy_eV": {"r²SCAN": 536.71, "HSE06": 536.69, "PBEsol": 536.68}, "shifts": [{"from": "the substrate's own line", "eV": {"r²SCAN": -1.27, "HSE06": -1.26, "PBEsol": -1.26}, "initial-state_part_in_r²SCAN_eV": -0.71, "final-state_part_in_r²SCAN_eV": -0.56}, {"from": "free H2O's O bonded to 2 H", "eV": {"r²SCAN": -3.19, "HSE06": -3.21, "PBEsol": -3.22}, "initial-state_part_in_r²SCAN_eV": -0.13, "final-state_part_in_r²SCAN_eV": -3.06}], "in_r²SCAN": {"bader_charge_without_and_with_the_hole_e": [-1.31, -0.82], "species'_gain_of_bader_electrons_with_the_hole": 0.15, "correction_for_the_hole's_images_already_included_eV": 2.18}}, {"line": "N 1s", "atom": "N4", "which_is": "N in C6H20HfInN3O2, bonded to 2 C and Hf", "atoms_like_it_with_itself": 2, "bond_lengths_ang": {"C": [1.45, 1.46], "Hf": [2.05]}, "height_over_the_clean_face's_outermost_heavy_atom_ang": 1.8, "binding_energy_eV": {"r²SCAN": 402.93, "HSE06": 402.95, "PBEsol": 403.11}, "shifts": [{"from": "free Hf(NMe2)4's N bonded to 2 C and Hf", "eV": {"r²SCAN": -0.03, "HSE06": -0.05, "PBEsol": -0.02}, "initial-state_part_in_r²SCAN_eV": 0.63, "final-state_part_in_r²SCAN_eV": -0.66}], "in_r²SCAN": {"bader_charge_without_and_with_the_hole_e": [-1.28, -1.19], "species'_gain_of_bader_electrons_with_the_hole": 0.1, "range_of_the_like_atoms'_initial-state_shifts_from_this_one_eV": [0.0, 0.09], "correction_for_the_hole's_images_already_included_eV": 2.25}}, {"line": "C 1s", "atom": "C5", "which_is": "C in C6H20HfInN3O2, bonded to 3 H and N", "atoms_like_it_with_itself": 6, "bond_lengths_ang": {"H": [1.09, 1.1, 1.1], "N": [1.46]}, "height_over_the_clean_face's_outermost_heavy_atom_ang": 3.1, "binding_energy_eV": {"r²SCAN": 290.81, "HSE06": 290.82, "PBEsol": 290.79}, "shifts": [{"from": "free Hf(NMe2)4's C bonded to 3 H and N (the mean of 8 such atoms, at 290.92 eV in r²SCAN, which lie from 290.85 to 290.98)", "eV": {"r²SCAN": -0.11, "HSE06": -0.12, "PBEsol": -0.1}, "initial-state_part_in_r²SCAN_eV": 0.52, "final-state_part_in_r²SCAN_eV": -0.63}], "in_r²SCAN": {"bader_charge_without_and_with_the_hole_e": [0.34, -0.76], "species'_gain_of_bader_electrons_with_the_hole": 0.08, "range_of_the_like_atoms'_initial-state_shifts_from_this_one_eV": [-0.33, 0.35], "correction_for_the_hole's_images_already_included_eV": 2.33}}, {"line": "O 1s", "atom": "O6", "which_is": "O in C6H20HfInN3O2, bonded to H and In", "atoms_like_it_with_itself": 1, "bond_lengths_ang": {"H": [0.96], "In": [2.05]}, "hydrogen_bonds": ["accepted from O, 1.50 Å from the H"], "height_over_the_clean_face's_outermost_heavy_atom_ang": 1.5, "binding_energy_eV": {"r²SCAN": 536.95, "HSE06": 536.93, "PBEsol": 536.97}, "shifts": [{"from": "the substrate's own line", "eV": {"r²SCAN": -1.02, "HSE06": -1.02, "PBEsol": -0.97}, "initial-state_part_in_r²SCAN_eV": -0.77, "final-state_part_in_r²SCAN_eV": -0.25}, {"from": "free H2O's O bonded to 2 H", "eV": {"r²SCAN": -2.95, "HSE06": -2.97, "PBEsol": -2.93}, "initial-state_part_in_r²SCAN_eV": -0.18, "final-state_part_in_r²SCAN_eV": -2.77}], "in_r²SCAN": {"bader_charge_without_and_with_the_hole_e": [-1.25, null], "species'_gain_of_bader_electrons_with_the_hole": 0.18, "correction_for_the_hole's_images_already_included_eV": 2.21}}, {"line": "N 1s", "atom": "N7", "which_is": "N in C6H20HfInN3O2, bonded to 2 C, Hf and In", "atoms_like_it_with_itself": 1, "bond_lengths_ang": {"C": [1.47, 1.47], "Hf": [2.23], "In": [2.23]}, "height_over_the_clean_face's_outermost_heavy_atom_ang": 2.8, "binding_energy_eV": {"r²SCAN": 403.88, "HSE06": 404.01, "PBEsol": 404.05}, "shifts": [{"from": "free Hf(NMe2)4's N bonded to 2 C and Hf", "eV": {"r²SCAN": 0.92, "HSE06": 1.01, "PBEsol": 0.92}, "initial-state_part_in_r²SCAN_eV": 1.6, "final-state_part_in_r²SCAN_eV": -0.68}], "in_r²SCAN": {"bader_charge_without_and_with_the_hole_e": [-1.28, -1.2], "species'_gain_of_bader_electrons_with_the_hole": 0.14, "correction_for_the_hole's_images_already_included_eV": 2.31}}, {"line": "O 1s", "atom": "O8", "which_is": "surface O bonded to H and Si, and to Hf of the species", "atoms_like_it_with_itself": 1, "bond_lengths_ang": {"H": [0.99], "Si": [1.67], "species Hf": [2.33]}, "hydrogen_bonds": ["donated to O, 1.87 Å from the H"], "height_over_the_clean_face's_outermost_heavy_atom_ang": -0.3, "binding_energy_eV": {"r²SCAN": 539.03, "HSE06": 539.04, "PBEsol": 538.9}, "shifts": [{"from": "the substrate's own line", "eV": {"r²SCAN": 1.05, "HSE06": 1.09, "PBEsol": 0.95}, "initial-state_part_in_r²SCAN_eV": 1.15, "final-state_part_in_r²SCAN_eV": -0.1}], "in_r²SCAN": {"bader_charge_without_and_with_the_hole_e": [-1.49, -0.91], "correction_for_the_hole's_images_already_included_eV": 2.1}}, {"line": "O 1s", "atom": "O9", "which_is": "surface O bonded to Si, and to In and Hf of the species", "atoms_like_it_with_itself": 1, "bond_lengths_ang": {"Si": [1.61], "species In": [2.19], "species Hf": [2.39]}, "height_over_the_clean_face's_outermost_heavy_atom_ang": 0.0, "binding_energy_eV": {"r²SCAN": 536.55, "HSE06": 536.55, "PBEsol": 536.56}, "shifts": [{"from": "the substrate's own line", "eV": {"r²SCAN": -1.43, "HSE06": -1.41, "PBEsol": -1.38}, "initial-state_part_in_r²SCAN_eV": -0.63, "final-state_part_in_r²SCAN_eV": -0.8}], "in_r²SCAN": {"bader_charge_without_and_with_the_hole_e": [-1.52, -0.88], "correction_for_the_hole's_images_already_included_eV": 2.13}}, {"line": "O 1s", "atom": "O10", "which_is": "surface O bonded to Si, and to In of the species", "atoms_like_it_with_itself": 1, "bond_lengths_ang": {"Si": [1.58], "species In": [2.03]}, "height_over_the_clean_face's_outermost_heavy_atom_ang": -0.3, "binding_energy_eV": {"r²SCAN": 536.08, "HSE06": 536.07, "PBEsol": 536.11}, "shifts": [{"from": "the substrate's own line", "eV": {"r²SCAN": -1.89, "HSE06": -1.89, "PBEsol": -1.83}, "initial-state_part_in_r²SCAN_eV": -1.27, "final-state_part_in_r²SCAN_eV": -0.62}], "in_r²SCAN": {"bader_charge_without_and_with_the_hole_e": [-1.48, -0.84], "correction_for_the_hole's_images_already_included_eV": 2.09}}], "agreement_of_the_functionals": {"shifts_whose_sign_they_agree_on": 9, "shifts_whose_sign_they_disagree_on": 0, "other_shifts_within_0.1_eV_of_zero_in_one_or_more": 3, "their_mean_span": "0.07 eV, or 6% of the shifts' mean size"}, "clean_face's_top_atoms'_binding_energies_in_r²SCAN_eV": ["O bonded to H and Si, 0.3 Å deep: 538.52", "O bonded to 2 Si, 1.3 Å deep: 538.13", "O bonded to 2 Si, 1.9 Å deep: 538.04", "O bonded to 2 Si, 2.9 Å deep: 537.98"], "structure": {"about": "In Å, with z along the outward normal. The atoms with lines are numbered, and the rest of the species and the slab's nearest atoms follow.", "cell_ang": [[12.857, 0.0, 0.0], [-2.052, 12.692, 0.0], [0.0, 0.0, 23.0]], "atoms": ["Hf1 0.00 0.00 0.00", "In2 -2.28 2.04 -0.52", "O3 -1.99 -0.16 -0.65", "N4 1.86 0.78 0.36", "C5 2.47 0.50 1.65", "O6 -2.73 3.95 0.05", "N7 -1.13 1.42 1.29", "O8 0.43 -1.38 -1.82", "O9 -0.29 1.89 -1.44", "O10 -3.84 1.80 -1.80", "H -2.00 4.43 0.46", "H -2.38 -0.46 -1.48", "C 2.69 1.73 -0.35", "H 2.65 1.44 2.20", "H 1.82 -0.13 2.28", "H 3.44 0.00 1.54", "H 2.31 1.94 -1.34", "H 3.72 1.36 -0.45", "H 2.75 2.69 0.20", "C -0.36 2.53 1.87", "C -2.01 0.84 2.32", "H 0.26 3.00 1.11", "H 0.30 2.17 2.67", "H -1.03 3.28 2.31", "H -2.64 0.07 1.89", "H -1.42 0.39 3.13", "H -2.65 1.61 2.77", "C -1.12 -2.50 1.44", "N 0.05 -1.70 1.10", "C 1.26 -2.50 1.26", "H -2.04 -1.95 1.23", "H -1.15 -3.43 0.85", "H -1.11 -2.78 2.50", "H 2.14 -1.96 0.92", "H 1.42 -2.80 2.30", "H 1.19 -3.43 0.66", "H 1.40 -1.51 -1.71", "H -3.62 4.77 -0.83", "Si -3.95 1.12 -3.22", "Si -0.05 2.66 -2.83", "Si -0.10 -2.06 -3.26", "O -3.09 -0.27 -3.31", "O 2.34 0.33 -3.27", "O -4.26 5.31 -1.42", "O 1.19 3.71 -2.78", "O 0.35 -1.02 -4.41", "O 0.68 -3.45 -3.40", "O -1.41 3.48 -3.19", "O -3.39 2.13 -4.38", "O 0.19 1.60 -4.04", "O -5.45 0.62 -3.61", "O -1.67 -2.36 -3.30", "Si -3.16 -1.84 -3.71", "O 4.92 0.45 -2.80", "O 3.26 -1.38 -1.59", "H 3.61 -2.28 -1.52", "Si 3.66 -0.54 -2.95", "O -4.21 -2.67 -2.81", "O 3.74 3.90 -3.41", "Si 1.17 0.38 -4.39"]}, "run_times": ["the ground state of a slab in VASP, in PBEsol and then r²SCAN and then HSE06, with its answer to a field (143 atoms): 829 s on 16 vCPUs (AMD EPYC).", "a core hole of a slab in VASP, in PBEsol and then r²SCAN and then HSE06, 10 runs (143 atoms): 678 to 1,263 s each on 16 vCPUs (AMD EPYC, Intel Xeon)."]}